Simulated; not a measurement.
{"step": "CHNCH* → CHNC* + H*", "face": "Ir(111)", "about": "Part of a network of reactions for the thermal atomic layer deposition of Ir on itself. The slab was cut from the crystal at rev-vdW-DF2's lattice (a = 3.859 Å), and is 11.1 Å thick, with its lowest 67% of atoms held. In rev-vdW-DF2's tests of this slab with Cl, CO and an adatom, a finer k-mesh than the energies' moved an energy of adsorption by up to 0.02 eV (1.0%), a wider cell (where the site was the same) by 0.05 eV (2.3%), and more held layers by 0.06 eV (2.9%), where the percentages are of those energies' mean size.", "method": "Plane-wave PAW DFT in our DFT code. rev-vdW-DF2 made the structures and vibrations, from starts that learned potentials proposed, and r²SCAN+rVV10, optB88-vdW and RPBE are single points on those structures. optB88-vdW is close kin to rev-vdW-DF2, so their agreement shows little, and RPBE has no dispersion, so it binds large fragments too weakly. A star marks what is adsorbed. Each fragment is alone in its cell on a clean face, where a film that grows is crowded and rough. Energies are electronic, with no zero-point energy unless they say so. The slab is Ir96, with its lowest 64 atoms held, in a cell of 1.03 nm² by 27.5 Å, with a dipole correction. Its k-mesh is 2×2 shifted for structures and 3×3 shifted for energies, which are extrapolated from a Gaussian smearing of 0.2 eV. Each energy had a search for lower electronic states. rev-vdW-DF2's also tested for a magnet, and the other methods have spin only where it found one. Wavenumbers are with the slab held still, so by the reduced mass the stretch of a bond to one of its atoms is too low, by up to about half where that atom is much the lighter. Reactants and products are each at their lowest found, and apart, from runs that aren't among those timed here. Atoms count as bonded within 1.22 times the sum of their covalent radii plus 0.1 Å, and hollows of different stacking aren't told apart.", "search": "The learned potential PET-MAD began 18 scans and 40 guesses with the bonds half made, and refined the lowest, which it also tried at 24 other places. Another learned potential climbed from 32 copies of the lowest tops. DFT tried 4 of the lowest paths, and a lower one may exist. Moves between sites and conformers are taken to be faster than the step. One calculator jumped between all these structures, which is the likely cause of any warning on its trajectory's energy.", "known_errors": ["Against 15 barriers of small molecules on Ru, Rh, Ir and NiAl, derived from measurements (three are those of functionals that match molecular beams, one of them RPBE), the mean absolute error was 0.41 eV (46% of the mean size) in rev-vdW-DF2, 0.50 (55%) in r²SCAN+rVV10, 0.35 (39%) in optB88-vdW and 0.16 (18%) in RPBE. On average rev-vdW-DF2 put the 7 from the gas 0.56 eV (77%) too low, the 5 splittings on the surface 0.29 eV (31%) too low and the 3 recombinations 0.28 eV (22%) too high. In rev-vdW-DF2, 29 differences between them of over 0.2 eV (0.87 on average) were 58% off, and 86% had the right sign. So rev-vdW-DF2 missed our pass mark (0.2 eV and 25%, with differences under 50% off and 85% right in sign). RPBE met it. Trends between faces are barely tested. No measured case had a halogen, a precursor or a large ligand, or was on Mo or a silicide.", "A random 162 steps were searched again on PET-MAD alone, about three times as hard and from another seed. In rev-vdW-DF2 its top was over 0.1 eV lower (about 14% of a typical barrier) in 24, and that much higher in 11. Only 10 of the lower ones were converged saddles that lead to the products, and those were at most 0.5 eV lower.", "As a test of the program alone, VASP made r²SCAN+rVV10 single points on the same structures for 1099 steps of smaller fragments without spin. Its barriers differed from our DFT code's by a mean 0.004 eV (0.6% of their mean size), and by at most 0.03."], "outcome": "The top is a saddle that was converged on DFT's forces, with a negative curvature along its mode. DFT relaxations from its two sides gave the structures before and after it. Those could stop at 0.05 eV/Å, so either may be a shelf and no true minimum.", "top_above_the_reactants_eV": {"rev-vdW-DF2": 0.66, "r²SCAN+rVV10": 0.62, "optB88-vdW": 0.73, "RPBE": 0.69, "range": "0.11 eV, 16% of their mean size (0.11 eV without RPBE)"}, "reaction_energy_eV": {"rev-vdW-DF2": 0.07, "r²SCAN+rVV10": -0.03, "optB88-vdW": 0.14, "RPBE": 0.07, "range": "0.17 eV, of values near zero (0.17 eV without RPBE)", "signs": "too near zero to tell"}, "rates": {"about": "By transition-state theory, at kT/h over the highest in free energy of the top and the two sides, with no tunnelling, diffusion or count of equivalent paths. Where two fragments meet, a constant is per site, and is to be multiplied by both coverages. The adsorbate's atoms vibrate harmonically on a rigid slab, with imaginary modes and those under 50 cm⁻¹ raised to that, which understates the entropy of what is loosely bound.", "°C": [200, 300, 400], "forward": {"rev-vdW-DF2_zero_point_change_to_the_top_eV": -0.16, "rev-vdW-DF2_prefactor_over_the_top_at_300_°C_per_s": "8.4e+12", "log10_rate_constant_per_s": {"rev-vdW-DF2": [7.5, 8.5, 9.2], "r²SCAN+rVV10": [7.9, 8.8, 9.5], "optB88-vdW": [6.8, 7.9, 8.7], "RPBE": [7.2, 8.3, 9.0], "range": [1.1, 0.9, 0.8], "range_without_RPBE": [1.1, 0.9, 0.8]}}, "backward": {"rev-vdW-DF2_zero_point_change_to_the_top_eV": -0.04, "rev-vdW-DF2_prefactor_over_the_top_at_300_°C_per_s": "4.1e+12", "log10_rate_constant_per_s": {"rev-vdW-DF2": [6.7, 7.7, 8.5], "r²SCAN+rVV10": [6.0, 7.2, 8.0], "optB88-vdW": [6.7, 7.8, 8.5], "RPBE": [6.5, 7.6, 8.3], "range": [0.7, 0.6, 0.5], "range_without_RPBE": [0.7, 0.6, 0.5]}}}, "in_rev-vdW-DF2": {"apart": {"CHNCH*": "C to 1 Ir; C to 2 Ir", "CHNC*": "C to 3 Ir; C to 1 Ir", "H*": "H to 1 Ir"}, "along_the_path": {"before": {"eV_against_the_top_on_the_structures_mesh": -0.65, "parting_C4–H5_Å": 1.1, "bonded": "C to 1 Ir; C to 2 Ir"}, "top": {"eV_against_the_top_on_the_structures_mesh": 0.0, "parting_C4–H5_Å": 1.48, "bonded": "C to 1 Ir; C to 3 Ir; H to 1 Ir"}, "after": {"eV_against_the_top_on_the_structures_mesh": -0.56, "parting_C4–H5_Å": 2.5, "bonded": "C to 1 Ir; C to 3 Ir; H to 1 Ir"}}, "at_the_top": {"bonds_to_the_slab_Å": {"C1–Ir(s)": [2.01], "C4–Ir(s)": [2.03, 2.03, 2.21], "H5–Ir(s)": [1.71]}, "own_bonds_Å": {"C1–H2": 1.1, "C1–N3": 1.32, "N3–C4": 1.38}, "bader_charge_e": -0.39, "bader_charges_e": {"C1": 0.46, "H2": 0.09, "N3": -1.02, "C4": 0.09, "H5": 0.0}, "work_function_eV": {"clean": 5.75, "with_it": 5.61}, "d_band_centre_of_the_bonded_atoms_when_clean_eV": -2.13, "largest_move_of_a_slab_atom_Å": 0.27, "wavenumbers_cm-1": "715i 138 211 354 424 432 552 573 654 765 991 1193 1280 1809 3002", "structure_Å": "C1 0.00 0.00 2.15; H2 0.00 0.71 2.99; N3 0.00 -1.28 2.47; C4 0.00 -2.10 1.36; H5 0.01 -3.50 1.85; Ir(s) 0.00 0.72 0.27; Ir(s) 0.01 -3.99 0.22; Ir(s) -1.43 -1.65 0.00; Ir(s) 1.44 -1.66 0.00"}}, "run_times": ["a search for a fragment's poses with the learned potential PET-MAD (101 atoms): 473 s on 16 vCPUs (AMD EPYC).", "a search for a step's saddles with the learned potential PET-MAD (101 atoms): 683 s on 16 vCPUs (AMD EPYC).", "rev-vdW-DF2 search for a saddle and its ends in our DFT code, with the learned potential PET-MAD choosing the steps, 2 runs (101 atoms): 785 to 1,540 s each on 16 vCPUs (AMD EPYC).", "rev-vdW-DF2 relaxation of a slab in our DFT code (96 atoms): 58 s on 16 vCPUs (AMD EPYC).", "rev-vdW-DF2 single point on a slab in our DFT code, with a search for lower electronic states, 3 runs (96 to 101 atoms): 30 to 664 s each on 16 vCPUs (AMD EPYC).", "r²SCAN+rVV10 single point on a slab in our DFT code, with a search for lower electronic states, 2 runs (96 to 101 atoms): 206 to 327 s each on 16 vCPUs (AMD EPYC).", "optB88-vdW single point on a slab in our DFT code, with a search for lower electronic states, 2 runs (96 to 101 atoms): 52 to 115 s each on 16 vCPUs (AMD EPYC).", "RPBE single point on a slab in our DFT code, with a search for lower electronic states, 2 runs (96 to 101 atoms): 39 to 80 s each on 16 vCPUs (AMD EPYC).", "searches for saddles and their ends with a learned potential, and not DFT (101 atoms): 17 s on one shared H100.", "rev-vdW-DF2 force constants of an adsorbate by finite differences in our DFT code (101 atoms): 845 s on 16 vCPUs (AMD EPYC)."]}